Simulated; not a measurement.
{"formula": "Mg3ZnO4", "space_group": "Cm", "property": "point defect", "of": {"defect": "interstitial H"}, "method": {"name": "r²SCAN supercell at one k-point, searched from several starting structures in PBEsol, corrected for its size, and set against HSE06's band edges", "program": "VASP 6.6.1, with our DFT code for the band edges and the permittivity, and pydefect 0.10.1 for the correction", "known_error": "This sort of defect wasn't checked systematically, but donors' levels deeper than 0.1 eV were 0.4 eV from measured ones on average, and anion vacancies' 0.6 eV; formation energies were 0.5 eV off for Schottky and Frenkel pairs, nearly all in halides, and a like calculation of neutral oxygen vacancies was 0.8 eV off."}, "notes": ["Charges from +1 to −1 were calculated, in a supercell of 72 atoms whose images lie 9.8 Å apart. There, at one mean-value k-point, away from Γ, VASP relaxed eleven defect structures with PBEsol, and then, with r²SCAN, the best at each charge that the defect held. A relaxation stops, often at its first step in the second functional, once it is predicted to gain under 4 meV more in the first or 8 meV in the second, and that gain is counted. One that runs out of steps may have up to 50 meV left. The size correction (after Kumagai and Oba) uses a static permittivity of 5.9 to 7.2 by axis.", "Only its likeliest places were calculated, so a lower one may have been missed. Only the nearest neighbours are listed, so longer bonds may be left out. HSE06 often makes so wide a gap too narrow, by a few tenths of an eV or, in the widest, by over 2 eV, so levels may lie further from one edge or both than is given, and one just inside the true gap may be missed. The edges' error also passes into the formation energies of charged states, and of those with a shallow or localised carrier.", "The remaining notes are on the crystal's structure and ground state.", "The gap in r²SCAN is typically 20 to 30% too narrow, by our tests."], "caution": "Some of these results are doubtful; see the notes after them.", "structure": {"cell": {"a": 11.656, "b": 3.274, "c": 5.655, "beta": 119}, "sites": [["Mg", "2a", 0, 0, 0], ["Mg", "2a", 0.2488, 0, 0.915], ["Mg", "2a", 0.498, 0, 0.5028], ["Zn", "2a", 0.7461, 0, 0.4172], ["O", "2a", 0.0554, 0, 0.723], ["O", "2a", 0.3032, 0, 0.3046], ["O", "2a", 0.5503, 0, 0.2197], ["O", "2a", 0.8053, 0, 0.8086]], "relaxed_in": "r²SCAN", "starting_structure": "an ordered model of a disordered alloy, made by putting other elements into a structure from the Materials Project or the Crystallography Open Database and relaxing it with the learned potential PET-OMat"}, "values": {"host_band_gap_eV": 4.32, "stable_charges": null, "transition_levels": [{"charges": "+1/0", "above_valence_band_eV": null, "below_conduction_band_eV": null}, {"charges": "0/-1", "above_valence_band_eV": null, "below_conduction_band_eV": null}], "formation_energy_with_fermi_level_at_valence_band_top_eV": {"+1": -1.15, "0": null, "-1": 6.3}, "formation_energy_with_fermi_level_in_mid_gap_eV": 1.01, "growth_for_these_energies": {"favours_the_defect": "most", "chemical_potentials_from_elements_at_0_K_eV": {"H": -0.71}, "in_equilibrium_with": ["H₂ gas at 1000 K and 1 bar"]}, "unpaired_electrons": {"+1": 0, "0": 1, "-1": 0}}, "ground_state": {"method": "r²SCAN", "program": "our DFT code", "energy_above_hull_meV_per_atom": 82, "magnetic_order": "none"}, "notes_on_the_results": {"notes": ["Aligned by the mean electrostatic potential, HSE06's valence-band top lies 0.88 eV below r²SCAN's, and its conduction-band bottom 0.25 eV above r²SCAN's, whose gap is 3.20 eV with the supercell's settings. Unless it is said below, a deep level stays put while those edges move, so its depth changes by that edge's shift.", "The charges' crossing (+1/−1) lies 3.72 eV above the valence-band top.", "At a charge of +1, it has 1 O at 0.97 Å. At a charge of −1, it has 1 Zn at 1.72 Å and 2 Mg at 1.97 Å. At a charge of 0 the defect has the localised electron. 31% of its orbital is on one Zn, with 46% in all on four O and 7% on one H nearby. The Zn's 4 bonds to O, of 1.89 to 2.33 Å, lengthen by between 0.03 and 0.51 Å.", "The following capture's numbers are only for information, and aren't settled, since the energy of one of its two charges isn't. At a charge of 0 the defect can capture a hole from the valence-band top, which frees 3.52 eV. The atoms then move, by 4.0 amu^½ Å in mass-weighted distance, and give 1.36 eV to phonons, so the emission peaks at 2.16 eV. Of that relaxation, 0.35 eV is the correction for the cell's size, mostly for the ions' polarisation beyond it. The motion and its forces are only those within the cell. By the forces that set off that motion, the phonons' mean energy is 140 meV, and so the Huang–Rhys factor is 9.7. That makes the band 1.03 eV wide at half its height in the cold, and 1.03 eV at 300 K. The two states' parabolas cross 0.86 eV up, which is the classical barrier to capture without light. Any error in HSE06's gap passes into these energies.", "At a charge of 0 the electron is loosely trapped. In our tests such ones came out up to 1.1 eV deeper than in HSE06, so that charge's energy and levels aren't settled.", "These numbers aren't settled, and are only for information. The charges that came out stable are +1, 0 and −1. With the Fermi level at the valence-band top, the formation energy came out at 2.37 eV at a charge of 0. A localised carrier's energy is from an orbital of the distorted cell without it, and moves with its band edge from r²SCAN to HSE06. Counted from the valence-band top, the runs put the level (+1/0) at 3.52 eV and the level (0/−1) at 3.93 eV.", "H₂ is taken as no richer than at 1000 K and 1 bar, and all else is at 0 K. Steam and hydrogen's other gaseous compounds are counted only as solids at 0 K, so in a crystal that hydrogen reduces easily the true formation energy is higher. With the Fermi level less than 1.15 eV above the valence-band top its energy is below zero, so it would form until it had pushed the Fermi level back.", "The remaining notes are on the crystal's structure and ground state.", "Another structure of this formula, one from the Materials Project in space group Pm-3m, lies 60 meV per atom below the crystal."]}, "run_times": {"this_property": ["Our DFT code, r²SCAN single point (8 atoms, 96 k-points): 5 s on 4 vCPUs (AMD EPYC).", "Our DFT code, HSE06 single point (8 atoms, 48 k-points): 14 s on 16 vCPUs (AMD EPYC).", "Our DFT code, r²SCAN single point with band energies (8 atoms, 225 k-points, bands at 4 k-points): 7 s on 4 vCPUs (AMD EPYC).", "Our DFT code, r²SCAN DFPT Γ-point phonons, permittivity and Born charges with their ground state (8 atoms, 96 k-points, further k-points of its own for the field's response): 18 s on 16 vCPUs (Intel Xeon).", "pydefect, finite-size charge corrections, 14 runs: 2 to 3 s each on 4 vCPUs, summing to 33 s.", "Its runs, timed or not, include those on the perfect crystal, and any on an element, but not those behind its hull of competing phases."]}}